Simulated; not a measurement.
{"formula": "Rb4Mn3Cl10", "space_group": "I4/mmm", "property": "Bader charges", "method": {"name": "r²SCAN+U+rVV10 (U = 1.7 eV on Mn), with Bader's analysis of the density", "program": "our DFT code", "known_error": "In our tests on over 100 crystals, our DFT code's and VASP's mean charges of an element differed by 0.01 e in the median, and by about 0.3 e at most, in perchlorates, where our DFT code's match a calculation with all the electrons."}, "notes": ["A Bader charge is not an oxidation state: in a salt it's usually smaller, and in an alloy it also counts how the atoms share the space.", "Our own script averages the atoms' charges, and gives any maximum of the density on a bond between two like atoms of a non-metal or metalloid to those atoms.", "The remaining notes are on the crystal's structure and ground state.", "In our tests on five chlorides and bromides, the gap in r²SCAN with a U was up to 1.5 eV too narrow.", "r²SCAN+U+rVV10 can choose the wrong magnetic order, or give one to a crystal that really has none."], "values": {"mean_charges_e": {"Rb": 0.88, "Mn": 1.46, "Cl": -0.79}, "mean_basin_volumes_Å3": {"Rb": 27.8, "Mn": 11.0, "Cl": 30.7}}, "structure": {"cell": {"a": 5.033, "c": 36.095}, "sites": [["Rb", "4e", 0, 0, 0.2996], ["Rb", "4e", 0, 0, 0.4318], ["Mn", "2a", 0, 0, 0], ["Mn", "4e", 0, 0, 0.141], ["Cl", "4c", 0, 0.5, 0], ["Cl", "4e", 0, 0, 0.0698], ["Cl", "4e", 0, 0, 0.21], ["Cl", "8g", 0, 0.5, 0.1379]], "relaxed_in": "r²SCAN+U+rVV10 (U = 1.7 eV on Mn)", "starting_structure": "a calculated one from the Alexandria database"}, "ground_state": {"method": "r²SCAN+U+rVV10", "program": "our DFT code", "energy_above_hull_meV_per_atom": 0, "magnetic_order": "antiferromagnetic"}, "run_times": {"this_property": ["Our DFT code, r²SCAN+U+rVV10 single point with Bader charges (34 atoms, 42 k-points, spin-polarised): 98 s on 16 vCPUs (Intel Xeon)."]}}